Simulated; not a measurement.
{"formula": "ZrTiAsP", "space_group": "P6_3mc", "property": "Bader charges", "method": {"name": "r²SCAN, with Bader's analysis of the density", "program": "our DFT code", "known_error": "In our tests on over 100 crystals, our DFT code's and VASP's mean charges of an element differed by 0.01 e in the median, and by about 0.3 e at most, in perchlorates, where our DFT code's match a calculation with all the electrons."}, "notes": ["A Bader charge is not an oxidation state: in a salt it's usually smaller, and in an alloy it also counts how the atoms share the space.", "Our own script averages the atoms' charges, and gives any maximum of the density on a bond between two like atoms of a non-metal or metalloid to those atoms.", "Electrons between the atoms, as in an electride, count as an atom's unless the density has a maximum there."], "values": {"mean_charges_e": {"Zr": 1.67, "Ti": 1.49, "As": -1.39, "P": -1.77}, "mean_basin_volumes_Å3": {"Zr": 13.8, "Ti": 10.1, "As": 25.0, "P": 22.4}}, "structure": {"cell": {"a": 3.661, "c": 12.298}, "sites": [["Zr", "2b", "1/3", "2/3", 0], ["Ti", "2b", "1/3", "2/3", 0.2766], ["As", "2b", "1/3", "2/3", 0.6454], ["P", "2a", 0, 0, 0.3788]], "relaxed_in": "r²SCAN", "starting_structure": "a calculated one from the Open Quantum Materials Database"}, "ground_state": {"method": "r²SCAN", "program": "our DFT code", "energy_above_hull_meV_per_atom": 13, "magnetic_order": "none"}, "run_times": {"this_property": ["Our DFT code, r²SCAN single point with Bader charges (8 atoms, 784 k-points): 31 s on 4 vCPUs (AMD EPYC)."]}}